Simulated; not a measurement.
{"formula": "CoInF6", "space_group": "P-1", "property": "lattice thermal conductivity", "of": {"temperature_K": 600}, "method": {"name": "the phonons' Boltzmann equation with three-phonon, four-phonon and isotope scattering but none by spins, and wave-like tunnelling between branches, on forces from r²SCAN+U", "program": "The DFT code, phono3py 4.13 and FourPhonon 1.3, with our own scripts for the force constants", "known_error": "In our tests near 300 K, some in PBEsol, crystals that were too anharmonic for this method or had imaginary modes came out at 0.3 to 4 times the measured value."}, "notes": ["The crystal is taken as perfectly ordered, and any mixing of its elements on one kind of site, as in a solid solution, would usually lower the conductivity, and greatly if their masses differ widely.", "The forces are those of the antiferromagnetic state that was calculated, at 0 K. Heat that the spins carry is left out, and so is their scattering of phonons. That scattering would lower the lattice's part, above all where the spins are disordered. In our test at 300 K, MnF₂, MnO and MnTe, and NiO and Fe₂O₃ with a U, came out at 0.7 to 1.4 times their measured conductivities, but Cr₂O₃ at 3.4 times.", "An element's sites are numbered in the order in which the structure lists them.", "Wavevectors q are in the reciprocal axes of the conventional cell.", "The remaining notes are on the crystal's structure and ground state.", "In our tests on five chlorides and bromides, the gap in r²SCAN with a U was up to 1.5 eV too narrow. We have tested no fluoride, whose gap may be several eV too narrow.", "r²SCAN+U can choose the wrong magnetic order, or give one to a crystal that really has none.", "With a U, an order of the d orbitals can distort a crystal far more than it really does."], "caution": "Some of these results are doubtful; see the notes after them.", "structure": {"cell": {"a": 5.057, "b": 5.074, "c": 5.489, "alpha": 63.19, "beta": 62.9, "gamma": 60.79}, "sites": [["Co", "1a", 0, 0, 0], ["In", "1h", 0.5, 0.5, 0.5], ["F", "2i", 0.1019, 0.3712, 0.763], ["F", "2i", 0.2325, 0.8929, 0.2428], ["F", "2i", 0.3776, 0.7639, 0.7572]], "relaxed_in": "r²SCAN+U (U = 2.3 eV on Co)", "starting_structure": "a calculated one, made by putting other elements into a structure from the Materials Project or the Crystallography Open Database and relaxing it with the learned potential PET-OMat"}, "values": {"conductivity_W_per_m_K": null}, "ground_state": {"method": "r²SCAN+U", "program": "dft", "energy_above_hull_meV_per_atom": 9, "magnetic_order": "antiferromagnetic"}, "notes_on_the_results": {"notes": ["Those differ slightly, which adds to the error of any difference between the runs, and can by itself fail a check.", "The conductivity isn't settled, since at 600 K the calculated widths of its phonons are on average 9.5% of their frequencies, and we trust this perturbation theory only up to 8%. The fitted force constants give no imaginary phonon.", "The solution itself came to 2.24 W/(m K), as a mean over directions. That and the figures below may be far off, and count as no values. In our tests, crystals that were too anharmonic mostly came out at 0.4 to 0.9 times their measured conductivities, but CuI at 4 times. The force constants were fitted to the forces in 86 randomly displaced supercells, with Born charges found by perturbation theory with PBEsol+U, on the crystal as relaxed in that, with a U of 3.32 eV on Co.", "By direction, the solution came to 1.90 W/(m K) along a, 1.93 along b and 2.50 along c, and its principal values are 1.87, 1.98 and 2.87. The lowest lies 29° from a.", "The heat capacity is 3.03 MJ/(m³ K). In displacements as large as classical thermal motion's, the cubic forces are 30% of the harmonic ones. The strongest bonds set that figure, which says little of a loosely held atom. Over all the modes, most of which carry little heat, the phonons' widths are on average 9.5% of their frequencies. Four-phonon collisions make 19% of the scattering of those that carry the heat.", "Half of the heat is carried by phonons below 58 cm⁻¹, and nine tenths below 276, in a spectrum that reaches 630. Half is carried by free paths of over 5.6 nm, in modes that hold 1.7% of the heat capacity. Half is carried by phonons that are faster than 2.7 km/s, and half by those that live longer than 2.0 ps. These medians follow whichever modes still carry the heat, so more scattering can raise them.", "By frequency, in steps of 50 cm⁻¹ from zero, the shares of the heat are 43, 36, 4, 4, 2, 2, 2, 2 and 1%, with 4% above 450. By branch, counted from the lowest at each wavevector, the first 6 carry 30, 31, 18, 1, 1 and 1%, and the other 18 together 17%.", "These are the 8 modes with the largest shares of the heat on this mesh of 1,331 wavevectors, each with its number of equivalent wavevectors, its frequency, speed and lifetime, and their joint share: branch 3 at q = (0, 0, 1/11), ×2, 31 cm⁻¹, 4.7 km/s, 14 ps, 2.0%; branch 3 at q = (0, 1/11, 0), ×2, 27 cm⁻¹, 4.5 km/s, 12 ps, 1.6%; branch 2 at q = (0, 1/11, 0), ×2, 24 cm⁻¹, 4.2 km/s, 13 ps, 1.5%; branch 2 at q = (0, 0, 1/11), ×2, 22 cm⁻¹, 3.8 km/s, 14 ps, 1.2%; branch 2 at q = (1/11, 1/11, 0), ×2, 15 cm⁻¹, 2.6 km/s, 26 ps, 1.1%; branch 2 at q = (1/11, 0, 0), ×2, 22 cm⁻¹, 3.3 km/s, 14 ps, 1.0%; branch 3 at q = (1/11, 0, 0), ×2, 25 cm⁻¹, 4.2 km/s, 8.4 ps, 1.0%; branch 1 at q = (1/11, 1/11, 1/11), ×2, 18 cm⁻¹, 4.1 km/s, 8.6 ps, 1.0%. The modes nearest Γ also stand for the longer waves that the mesh misses, so their shares, and those of the lowest frequencies, depend on the mesh. The four-phonon rates are sampled at random, so the lifetime and share of a mode that is scattered mostly that way can be far off.", "It would be 18% higher without four-phonon scattering, the same with one isotope of each element, and the same by relaxation times, which treat every collision as resisting the flow. Tunnelling between modes gives 28% of it, or 0.62 W/(m K), which is left out of the shares of the heat above. Our own correction for the longest sound waves, which phono3py's mesh samples poorly, gives 7% of the conductivity. In grains of 100 nm, whose walls scatter every phonon, it is 2.05 W/(m K), or 92% as much. That includes 0.62 W/(m K) of tunnelling, which was calculated again with the walls' scattering added to the modes' widths. Of the heat in those grains, tunnelling aside, half is carried below 61 cm⁻¹ and nine tenths below 320, and the lowest three branches carry 77%. With tunnelling, the conductivity within such a grain is 1.77 W/(m K) along a, 1.80 along b and 2.28 along c. Tunnelling isn't calculated again for the mean values without four-phonon scattering and with one isotope of each element, but is held at 0.62 W/(m K).", "By the fitted force constants, the lowest optical mode at Γ is 127 cm⁻¹, with 100% of its kinetic energy on F (55% on F2 and 27% on F3); and the lowest mode of the waves that double the cell, at q = (0, 1/2, 1/2), is 53 cm⁻¹, with 48% of its kinetic energy on In, 29% on F (15% on F1 and 14% on F2) and 23% on Co. A mode can be low because its atoms are heavy, so these shares needn't show which atom is held most loosely.", "At 600 K its phonons are strongly damped. Heat then also shifts their frequencies, which is left out, and can change the value by a third or more.", "A separate calculation of its harmonic spectrum, by frozen waves, found no imaginary mode at its own wavevectors.", "The remaining notes are on the crystal's structure and ground state.", "The crystal's relaxation began in space group R-3 with 8 atoms in the primitive cell, and didn't keep that symmetry."]}, "run_times": {"this_property": ["Drawing of randomly displaced supercells: 2 s on 4 vCPUs (Intel Xeon).", "r²SCAN+U single point, 75 runs (spin-polarised): from 21 s (48 atoms, 2×2×2 k-mesh) to 4.7 min (80 atoms, 2×2×2 k-mesh) on 16 vCPUs (AMD EPYC), summing to 1.9 h.", "r²SCAN+U single point, 14 runs (spin-polarised): from 9.5 min (64 atoms, 4 k-points) to 37 min (80 atoms, 6 k-points) on 16 vCPUs (AMD EPYC), summing to 4.7 h.", "r²SCAN+U single point (80 atoms, 8 k-points, spin-polarised): 24 min on 32 vCPUs (Intel Xeon).", "r²SCAN+U single point, with its SCF unconverged (80 atoms, 8 k-points, spin-polarised): 9.6 min on 16 vCPUs (AMD EPYC).", "PBEsol+U single point, 4 runs (16 atoms, spin-polarised): from 7 s (24 k-points, light settings) to 17 s (48 k-points) on 4 vCPUs (AMD EPYC), summing to 46 s.", "PBEsol+U single point (16 atoms, 192 k-points, spin-polarised): 17 s on 16 vCPUs (AMD EPYC).", "PBEsol+U search for the lowest filling of the orbitals, 2 runs (16 atoms, 12 k-points, spin-polarised, light settings): 7 to 34 s each on 4 vCPUs (AMD EPYC).", "PBEsol+U relaxation (16 atoms, 48 k-points, spin-polarised, 8 steps): 20 s on 16 vCPUs (AMD EPYC).", "PBEsol+U single point with band energies, 2 runs (16 atoms, 192 k-points, spin-polarised): 18 s (bands at 29 k-points) and 28 s (bands at 133 k-points) on 16 vCPUs (AMD EPYC).", "PBEsol+U DFPT permittivity and Born charges with their ground state (16 atoms, 72 k-points, further k-points of its own for the field's response, spin-polarised): 2.8 min on 16 vCPUs (AMD EPYC).", "phono3py and FourPhonon, phonon Boltzmann transport with three-phonon scattering and randomly sampled four-phonon processes, after a fit of force constants to given forces (8 atoms, 1,331 three-phonon q-points): 11 min on 16 vCPUs (AMD EPYC).", "Together these used 125 vCPU-hours."]}}